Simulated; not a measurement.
{"formula": "Cs2SrEuSb2", "space_group": "P-4m2", "property": "magnetic ground state among collinear orders", "method": {"name": "r²SCAN+rVV10", "program": "dft", "known_error": "On compounds whose moments are Eu's in our tests, it told rightly whether a magnet has a net moment or is an antiferromagnet in 40 of 65, gave a net moment to 25 of the 51 antiferromagnets, and gave moments to all 6 that have no magnetic order. Its competing phases and elements may have used any of our builds. Put on one zero, their energies agreed within 0.13 meV per atom in nine of ten, but about one magnetic run in fifty ended in another state."}, "notes": ["The moments are spins alone, and a site's is that within a sphere whose radius is about 0.4 of its atom's shortest bond.", "The values with spin–orbit coupling rest on a further run, with no atom moved and the spins started along c. All the others leave it out.", "r²SCAN can make the volume of a compound of divalent Eu 5% too small.", "r²SCAN puts europium's filled 4f states too high, so the real gap may be much wider than r²SCAN's.", "With spin–orbit coupling a gap in r²SCAN+rVV10 is usually too narrow, so it needn't be nearer the real one than the gap without."], "caution": "Some of these results are doubtful; see the notes after them.", "values": {"magnetic_order": "antiferromagnetic", "kind_of_order_is_decided_in_this_method": true, "net_moment_μB_per_formula_unit": 0.0, "site_moments_μB": {"Eu": [6.95, -6.95]}, "with_spin_orbit": {"sizes_of_spin_moments_μB": {"Eu": 6.92}}, "without_it_on_the_same_k_points": {"sizes_of_spin_moments_μB": {"Eu": 6.95}}, "list_of_orders": [{"order": "the ground state's order (spins opposed in all of the Eu–Eu pairs at 5.62 Å and none at 8.79 Å)", "energy_meV_per_magnetic_atom": -5.3}, {"order": "spins opposed in all of the Eu–Eu pairs at 5.62 Å and all at 8.79 Å", "energy_meV_per_magnetic_atom": -5.2}, {"order": "spins opposed in half of the Eu–Eu pairs at 5.62 Å and none at 8.79 Å", "energy_meV_per_magnetic_atom": -2.4}, {"order": "spins opposed in half of the Eu–Eu pairs at 5.62 Å and all at 8.79 Å", "energy_meV_per_magnetic_atom": -2.2}, {"order": "parallel spins", "energy_meV_per_magnetic_atom": 0}]}, "structure": {"cell": {"a": 5.616, "c": 8.792}, "sites": [["Cs", "2g", 0, 0.5, 0.3687], ["Sr", "1a", 0, 0, 0], ["Eu", "1b", 0.5, 0.5, 0], ["Sb", "2g", 0, 0.5, 0.8051]], "relaxed_in": "r²SCAN+rVV10", "starting_structure": "a calculated one from the Open Quantum Materials Database"}, "ground_state": {"method": "r²SCAN+rVV10", "program": "dft", "energy_above_hull_meV_per_atom": 2}, "notes_on_the_results": {"notes": ["By their coarse meshes of k-points, the list's energies can be several meV off.", "Spins are opposed in all of the Eu–Eu pairs at 5.62 Å and in none at 7.94 Å. The spins form alternating (110) layers, 4.0 Å apart.", "This is the lowest state found from six collinear starts. The list's distances and energies, per Eu, are from rougher runs with fewer k-points, on the structure relaxed from parallel spins. With the full k-points, and relaxed only where that promised a gain, this state lies 5.3 meV per Eu below parallel spins. Relaxing this order promised next to no gain, so its structure is the one to which the parallel start relaxed. The list leaves out further states, from +0.3 up."]}}